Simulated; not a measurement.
{"material": "amorphous SiO₂/largely crystalline HfO₂ with an oxide layer of 50% Ba and 50% Li", "family": "dipole layers between amorphous silica and largely crystalline hafnia", "design": {"dopant": "Li", "codopant": "Ba", "share": 50}, "added_cations_1e14_per_cm2": {"Ba": 3.63, "Li": 3.63}, "method": "Learned potentials made this structure. NEP89 quenched the two films, and PET-MAD relaxed them, and then, with every mass set to 25 u, melted the middle of the stack at 5000 K, held it at 3200 K for 4.5 ps, cooled it to 1400 K in 9 ps and then to 100 K, and relaxed it. r²SCAN at 500 eV (PAW, Γ point, dipole correction) then relaxed it for up to 12 steps, towards 0.12 eV/Å. Atoms tagged 0 stayed where the potentials put them, and those tagged 2 moved as one body. The undoped stacks' and crystalline oxides' values were calculated beforehand in the DFT code, with the same PAW files. A threshold shift is the vacuum step of a blank, which is the same stack with a layer of HfO₂, less this stack's.", "check_against_measurements": "This method missed its check: for six elements, differences between mean shifts were 0.32 V off, where 0.25 was allowed and predicting no change gives 0.44. That supports a large change's direction, and not its size. The other quantities are unchecked. No measured shift was compared for Ba. No measured shift was compared for Li.", "limits": "There is no silicon channel, gate metal or fixed charge, and the layer was put at the interface by hand. The potentials have no explicit long-range electrostatics. PET-MAD's energies favour large dipoles more than r²SCAN's do, so it probably exaggerates differences between layers. The slab's free faces can set its gap. The melt's height is fixed by an assumed volume for each oxide, which the added thickness mostly repeats.", "note": "This is one small glass. Its step scatters from glass to glass by 0.6 to 1.2 V, depending on the layer, so only the mean of many is a prediction. A state's shares are as the DFT code divides it among the atoms, and another division would give other shares.", "zero_of_the_shifts": "The blank only adds HfO₂ to HfO₂, which should shift nothing, yet its vacuum step lies 0.26 ± 0.05 V from that of the stack with no layer, for an unknown cause. So the zero of these shifts is unsure by about that much, and those from the blank were mostly more negative than the measured ones.", "threshold_shift_of_all_cells_V": {"mean": -1.158, "standard_error": 0.077, "cells": 126, "mean_from_the_stack_with_no_layer": -0.893}, "r2SCAN": {"vacuum_step_hafnia_less_silica_eV": 0.606, "slab_gap_eV": 3.603, "highest_filled_state_shares": {"O": 0.96, "Si": 0.0, "Hf": 0.04, "Li": 0.0, "Ba": 0.0}, "lowest_empty_state_shares": {"O": 0.67, "Si": 0.14, "Hf": 0.09, "Li": 0.03, "Ba": 0.08}, "threshold_shift_V": -2.512, "largest_force_left_eV_per_angstrom": 0.105, "dopants": {"Ba": {"effective_coordination_number": 6.36, "oxygen_bond_angstrom": 2.75, "share_of_its_oxygens_on_Si": 0.62, "share_of_its_oxygens_on_Hf": 0.59}, "Li": {"effective_coordination_number": 3.13, "oxygen_bond_angstrom": 1.967, "share_of_its_oxygens_on_Si": 0.7, "share_of_its_oxygens_on_Hf": 0.4}}, "Si_O_Si_bridges": 41, "oxygens_on_one_Si": 14, "O_O_bonds": 0}, "structure_from_the_learned_potentials": {"cell_angstrom": [10.5, 10.5, 29.0], "elements": "O O O O O Si O Si O O O O Si O Si O Si O Si O O O O Si O Si Si Si O Si O O O Si O Si Si O Si Si O O Si O O Si O Si O O O O O O O Si Si O O O O Si O O O O O O Si O O Si O Hf O O O O Hf Hf O O Hf O O Hf O O Hf O Hf O O O O O Hf O Hf O O O O O O O Hf O O O Hf Hf Hf O O Hf O Hf Hf O O O Hf Hf Hf O O O O O O Hf Hf Hf O O Hf O O O O O O Hf Li Li Ba Li O O O Ba Ba Li O Ba O O", "tags": "00010111010101100110000000010110111000000010110111001100010111111011110112222121121122112121222212112222122121122112121222111122211211121111121211111111111111", "positions_angstrom": [[1.98, 3.914, 8.138], [7.871, 2.614, 8.255], [5.545, 5.747, 6.76], [4.994, 8.169, 10.597], [4.013, 0.08, 6.179], [1.533, 0.156, 15.24], [3.296, 4.143, 10.661], [0.507, 5.308, 13.328], [9.98, 6.447, 5.378], [0.638, 6.44, 14.491], [4.756, 4.007, 8.527], [8.14, 2.348, 10.866], [0.583, 4.335, 8.867], [7.208, 9.3, 10.245], [3.478, 8.164, 11.183], [0.914, 9.46, 9.117], [7.845, 2.907, 6.64], [1.142, 0.973, 16.683], [1.992, 0.008, 9.767], [8.814, 4.104, 6.119], [8.344, 1.584, 5.805], [6.611, 7.559, 8.437], [1.002, 4.284, 5.724], [5.262, 9.753, 6.796], [1.362, 9.98, 6.603], [8.335, 0.04, 6.327], [10.143, 5.045, 6.218], [9.993, 6.862, 15.605], [5.351, 8.254, 6.172], [8.187, 8.509, 11.332], [9.251, 8.241, 15.095], [2.798, 0.661, 8.431], [2.337, 3.344, 15.548], [7.838, 8.851, 14.492], [1.363, 9.114, 15.5], [9.176, 7.733, 6.016], [5.084, 4.227, 6.958], [10.095, 8.07, 7.313], [2.203, 3.553, 6.55], [0.196, 9.522, 7.668], [6.27, 3.27, 6.39], [4.989, 9.603, 8.382], [6.945, 2.938, 11.929], [9.394, 0.018, 7.582], [0.131, 7.186, 17.069], [4.902, 4.268, 10.142], [2.123, 1.965, 6.244], [2.287, 5.423, 10.98], [8.974, 5.643, 15.636], [5.52, 5.59, 10.621], [6.756, 10.362, 6.667], [8.835, 9.25, 5.398], [2.744, 6.864, 10.478], [3.505, 7.976, 12.743], [10.26, 2.956, 9.04], [2.582, 0.539, 6.832], [6.294, 7.138, 6.889], [2.894, 9.58, 10.707], [7.734, 7.048, 6.208], [7.588, 8.695, 12.864], [8.632, 4.686, 9.958], [8.492, 5.443, 11.398], [7.898, 6.901, 11.121], [1.971, 5.307, 12.56], [1.591, 1.29, 10.64], [10.331, 5.324, 7.82], [5.575, 2.987, 10.995], [0.914, 5.044, 10.236], [8.698, 3.119, 9.526], [7.483, 4.469, 12.272], [3.7, 4.014, 6.141], [5.943, 8.685, 9.407], [7.964, 10.446, 14.716], [1.856, 7.313, 22.095], [5.354, 0.63, 23.622], [0.106, 0.943, 21.796], [5.353, 3.437, 23.56], [3.944, 6.965, 17.824], [8.857, 2.063, 22.09], [5.407, 7.008, 16.407], [0.286, 3.807, 13.822], [1.854, 0.63, 23.617], [3.795, 5.854, 19.418], [6.213, 4.954, 16.48], [5.358, 8.69, 23.568], [5.357, 7.314, 22.099], [3.504, 0.018, 18.046], [10.159, 3.349, 17.355], [3.607, 9.978, 23.194], [1.366, 2.052, 19.662], [0.108, 9.98, 23.192], [0.631, 9.301, 18.603], [3.606, 0.944, 21.802], [8.857, 5.877, 23.62], [5.352, 5.876, 23.622], [7.11, 8.722, 21.617], [4.13, 4.036, 16.294], [0.106, 6.196, 21.8], [8.1, 4.244, 16.748], [5.501, 1.837, 19.976], [1.855, 5.876, 23.615], [3.606, 6.197, 21.8], [1.852, 3.437, 23.555], [7.106, 6.198, 21.807], [4.156, 8.63, 15.854], [3.6, 3.466, 21.605], [0.104, 4.726, 23.184], [6.801, 7.405, 17.827], [0.106, 8.717, 21.614], [5.72, 4.806, 19.54], [0.256, 7.225, 19.162], [3.602, 4.727, 23.186], [5.355, 2.062, 22.093], [8.878, 7.248, 19.946], [6.646, 7.929, 15.052], [7.107, 9.98, 23.198], [0.455, 5.269, 19.175], [1.855, 2.062, 22.086], [6.847, 3.093, 19.422], [1.859, 8.688, 23.564], [8.855, 3.438, 23.558], [0.101, 3.468, 21.601], [1.654, 0.435, 18.558], [6.995, 1.593, 15.454], [10.376, 3.458, 19.38], [8.746, 2.35, 19.938], [7.104, 3.471, 21.607], [7.106, 0.948, 21.808], [8.858, 8.689, 23.572], [2.099, 7.086, 19.943], [6.755, 2.077, 13.243], [7.104, 4.727, 23.191], [7.096, 6.356, 19.426], [4.355, 0.037, 16.251], [3.04, 0.463, 14.727], [8.861, 0.631, 23.619], [0.385, 2.817, 15.575], [3.513, 4.328, 18.108], [5.326, 7.233, 20.05], [4.983, 2.211, 15.531], [0.61, 1.119, 14.318], [3.615, 8.72, 21.612], [4.194, 5.719, 15.227], [8.857, 7.316, 22.1], [2.584, 7.968, 16.897], [10.424, 9.071, 16.764], [3.196, 2.452, 13.124], [2.754, 8.18, 14.385], [8.648, 2.771, 15.348], [8.224, 4.73, 18.727], [9.652, 9.04, 11.297], [5.841, 9.836, 19.45], [9.763, 0.75, 12.233], [2.578, 2.486, 9.463], [7.071, 2.556, 17.43], [5.64, 6.565, 12.959], [6.229, 0.1, 16.653], [9.826, 5.664, 12.273]]}, "structure_after_r2SCAN": {"cell_angstrom": [10.5, 10.5, 29.0], "elements": "O O O O O Si O Si O O O O Si O Si O Si O Si O O O O Si O Si Si Si O Si O O O Si O Si Si O Si Si O O Si O O Si O Si O O O O O O O Si Si O O O O Si O O O O O O Si O O Si O Hf O O O O Hf Hf O O Hf O O Hf O O Hf O Hf O O O O O Hf O Hf O O O O O O O Hf O O O Hf Hf Hf O O Hf O Hf Hf O O O Hf Hf Hf O O O O O O Hf Hf Hf O O Hf O O O O O O Hf Li Li Ba Li O O O Ba Ba Li O Ba O O", "tags": "00010111010101100110000000010110111000000010110111001100010111111011110112222121121122112121222212112222122121122112121222111122211211121111121211111111111111", "positions_angstrom": [[1.98, 3.914, 8.138], [7.871, 2.614, 8.255], [5.545, 5.747, 6.76], [5.005, 8.198, 10.599], [4.013, 0.08, 6.179], [1.691, 0.08, 15.211], [3.332, 4.171, 10.637], [0.573, 5.244, 13.308], [9.98, 6.447, 5.378], [0.725, 6.335, 14.498], [4.756, 4.007, 8.527], [8.15, 2.356, 10.848], [0.583, 4.335, 8.867], [7.229, 9.308, 10.2], [3.483, 8.184, 11.176], [0.914, 9.46, 9.117], [7.845, 2.907, 6.64], [1.313, 0.926, 16.64], [1.977, 0.022, 9.776], [8.814, 4.104, 6.119], [8.344, 1.584, 5.805], [6.611, 7.559, 8.437], [1.002, 4.284, 5.724], [5.262, 9.753, 6.796], [1.362, 9.98, 6.603], [8.335, 0.04, 6.327], [10.143, 5.045, 6.218], [10.042, 6.815, 15.539], [5.351, 8.254, 6.172], [8.255, 8.54, 11.261], [9.391, 8.208, 14.946], [2.798, 0.661, 8.431], [2.473, 3.288, 15.438], [7.959, 8.824, 14.418], [1.53, 9.045, 15.528], [9.176, 7.733, 6.016], [5.084, 4.227, 6.958], [10.095, 8.07, 7.313], [2.203, 3.553, 6.55], [0.196, 9.522, 7.668], [6.27, 3.27, 6.39], [4.989, 9.603, 8.382], [6.978, 2.959, 11.914], [9.394, 0.018, 7.582], [0.093, 7.129, 17.032], [4.935, 4.29, 10.135], [2.123, 1.965, 6.244], [2.32, 5.444, 10.956], [8.985, 5.624, 15.497], [5.581, 5.617, 10.554], [6.756, 10.362, 6.667], [8.835, 9.25, 5.398], [2.769, 6.886, 10.444], [3.528, 7.983, 12.73], [10.26, 2.956, 9.04], [2.582, 0.539, 6.832], [6.294, 7.138, 6.889], [2.894, 9.595, 10.7], [7.734, 7.048, 6.208], [7.66, 8.745, 12.79], [8.666, 4.692, 9.944], [8.543, 5.453, 11.386], [7.994, 6.923, 11.082], [2.025, 5.323, 12.529], [1.623, 1.323, 10.64], [10.331, 5.324, 7.82], [5.591, 3.013, 11.008], [0.943, 5.051, 10.22], [8.708, 3.123, 9.522], [7.509, 4.49, 12.242], [3.7, 4.014, 6.141], [5.951, 8.69, 9.403], [8.112, 10.417, 14.657], [2.028, 7.239, 22.002], [5.525, 0.556, 23.53], [0.277, 0.869, 21.703], [5.524, 3.363, 23.468], [4.124, 6.953, 17.755], [9.028, 1.989, 21.997], [5.567, 6.946, 16.352], [0.412, 3.707, 13.722], [2.025, 0.556, 23.525], [3.964, 5.814, 19.337], [6.351, 4.867, 16.42], [5.529, 8.616, 23.476], [5.528, 7.24, 22.006], [3.687, -0.045, 17.973], [10.324, 3.331, 17.269], [3.778, 9.905, 23.101], [1.537, 2.001, 19.563], [0.279, 9.907, 23.099], [0.877, 9.209, 18.526], [3.777, 0.87, 21.71], [9.028, 5.804, 23.527], [5.523, 5.802, 23.529], [7.281, 8.648, 21.524], [4.279, 3.99, 16.177], [0.277, 6.122, 21.707], [8.267, 4.194, 16.678], [5.68, 1.766, 19.876], [2.026, 5.803, 23.523], [3.777, 6.123, 21.707], [2.024, 3.363, 23.462], [7.277, 6.124, 21.714], [4.355, 8.605, 15.786], [3.771, 3.393, 21.512], [0.275, 4.652, 23.092], [6.984, 7.325, 17.738], [0.277, 8.643, 21.521], [5.882, 4.742, 19.453], [0.404, 7.15, 19.105], [3.773, 4.653, 23.093], [5.526, 1.989, 22.0], [9.033, 7.183, 19.867], [6.789, 7.89, 14.978], [7.279, 9.906, 23.105], [0.63, 5.204, 19.085], [2.026, 1.988, 21.994], [7.011, 3.036, 19.352], [2.03, 8.614, 23.471], [9.026, 3.365, 23.466], [0.272, 3.394, 21.509], [1.854, 0.365, 18.508], [7.136, 1.562, 15.445], [10.545, 3.397, 19.311], [8.916, 2.282, 19.845], [7.275, 3.397, 21.514], [7.277, 0.874, 21.716], [9.029, 8.615, 23.479], [2.271, 7.013, 19.852], [6.88, 2.062, 13.21], [7.275, 4.654, 23.098], [7.262, 6.286, 19.348], [4.531, 0.018, 16.183], [3.184, 0.384, 14.663], [9.032, 0.557, 23.527], [0.536, 2.739, 15.525], [3.674, 4.321, 17.976], [5.497, 7.168, 19.955], [5.121, 2.12, 15.509], [0.769, 1.026, 14.265], [3.786, 8.647, 21.52], [4.354, 5.691, 15.131], [9.028, 7.242, 22.007], [2.831, 8.085, 16.966], [10.591, 9.005, 16.762], [3.057, 2.329, 12.987], [2.926, 8.118, 14.437], [8.823, 2.703, 15.274], [8.393, 4.67, 18.645], [9.692, 9.139, 11.199], [6.049, 9.762, 19.363], [9.574, 0.752, 12.44], [2.62, 2.505, 9.473], [7.258, 2.493, 17.354], [5.688, 6.612, 12.908], [6.407, 0.034, 16.608], [9.87, 5.63, 12.281]]}, "run_times": ["melt and quench of 2 cells with the learned potential PET-MAD, 64 runs (158 atoms): 1,966 to 4,964 s each on 4 vCPUs (AMD EPYC, Intel Xeon).", "r²SCAN relaxation, 126 runs (158 atoms): 101 to 1,729 s each on 16 vCPUs (AMD EPYC, Intel Xeon).", "HSE06 single point, 4 runs (158 atoms): 410 to 620 s each on 16 vCPUs (AMD EPYC)."]}